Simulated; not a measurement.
{"formula": "Mn2O3F", "space_group": "Imma", "property": "a calculation that gave no result", "of": {"calculation": "magnetocrystalline anisotropy", "settings": {"functional": "r2SCAN", "self-consistent": false}}, "method": {"name": "magnetocrystalline anisotropy, for the crystal as relaxed in r²SCAN+U (U = 1.7 eV on Mn)", "program": "dft"}, "notes": ["The remaining notes are on the crystal's structure and ground state.", "In our tests on oxides, the gap in r²SCAN with a U missed measured ones by 0.5 eV on average, and was about as often too wide as too narrow.", "r²SCAN+U can choose the wrong magnetic order, or give one to a crystal that really has none."], "structure": {"cell": {"a": 5.922, "b": 6.241, "c": 6.485}, "sites": [["Mn", "4c", 0.25, 0.25, 0.25], ["Mn", "4e", 0, 0.25, 0.7243], ["O", "4e", 0, 0.25, 0.4367], ["O", "8g", 0.25, 0.558, 0.25], ["F", "4e", 0, 0.25, 0.0233]], "relaxed_in": "r²SCAN+U (U = 1.7 eV on Mn)", "starting_structure": "a calculated one from the Materials Project"}, "ground_state": {"method": "r²SCAN+U", "program": "dft", "energy_above_hull_meV_per_atom": 35, "magnetic_order": "ferromagnetic"}, "notes_on_the_results": {"notes": ["The anisotropy is not settled, since the spins' response to spin–orbit coupling comes out unstable. An unstable response may be the method's fault, or the calculated collinear order may be no minimum.", "The remaining notes are on the crystal's structure and ground state.", "The gap depends on the magnetic order: on the k-points of the final runs in r²SCAN+U, an order with opposed spins at +5.6 meV per Mn has a gap about 0.4 eV wider than the given order's."]}, "run_times": {"this_calculation": ["r²SCAN single point with force-theorem magnetic anisotropy, stopped by an error, 3 runs (12 atoms, 5×5×5 k-mesh, spin-polarised): 14 to 31 s each on 16 vCPUs (Intel Xeon), summing to 61 s."]}}